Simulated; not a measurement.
{"formula": "Ca2NF", "space_group": "Fd-3m", "property": "point defect", "of": {"defect": "Li on Ca's site"}, "method": {"name": "r²SCAN supercell at one k-point, searched from several starting structures in PBEsol, corrected for its size, and set against HSE06's band edges", "program": "VASP 6.6.1, with our DFT code for the band edges and the permittivity, and pydefect 0.10.1 for the correction", "known_error": "Twenty-four acceptors' levels were 0.26 eV from measured ones on average, and mostly too deep, and localised holes were up to 0.8 eV too deep; formation energies were 0.5 eV off for Schottky and Frenkel pairs, nearly all in halides, and a like calculation of neutral oxygen vacancies was 0.8 eV off."}, "notes": ["Charges from +1 to −1 were calculated, in a supercell of 64 atoms whose images lie 9.9 Å apart. There, at one mean-value k-point, away from Γ, VASP relaxed eight defect structures with PBEsol, and then, with r²SCAN, the best at each charge that the defect held. A relaxation stops, often at its first step in the second functional, once it is predicted to gain under 4 meV more in the first or 8 meV in the second, and that gain is counted. One that runs out of steps may have up to 50 meV left. The size correction (after Kumagai and Oba) uses a static permittivity of 17.0.", "The remaining notes are on the crystal's structure and ground state.", "The gap in r²SCAN is typically 20 to 30% too narrow, by our tests."], "caution": "Some of these results are doubtful; see the notes after them.", "structure": {"origin_choice": 2, "cell": {"a": 9.93}, "sites": [["Ca", "32e", 0.2396, 0.2396, 0.2396], ["N", "16c", 0, 0, 0], ["F", "16d", 0.5, 0.5, 0.5]], "relaxed_in": "r²SCAN", "starting_structure": "a calculated one from the Open Quantum Materials Database"}, "values": {"host_band_gap_eV": 3.0, "stable_charges": [0, -1], "further_charges_may_be_stable": true, "transition_levels": [{"charges": "0/-1", "above_valence_band_eV": 0.89, "below_conduction_band_eV": 2.1, "kind": "hole localised at the defect"}], "formation_energy_with_fermi_level_at_valence_band_top_eV": {"0": 1.38, "-1": 2.27}, "formation_energy_with_fermi_level_in_mid_gap_eV": 0.78, "growth_for_these_energies": {"favours_the_defect": "most", "chemical_potentials_from_elements_at_0_K_eV": {"Li": -0.31, "Ca": -0.99}, "in_equilibrium_with": ["N₂ gas at 1000 K and 1 bar", "solid LiF from the Materials Project", "solid LiCaN from the Materials Project"]}, "unpaired_electrons": {"0": 1, "-1": 0}, "capture_of_a_carrier": {"charge_before": 0, "captures": "electron", "zero_phonon_line_eV": 2.11, "relaxation_energy_eV": 0.62, "mean_phonon_energy_meV": 53, "huang_rhys_factor": 11.7, "classical_barrier_to_nonradiative_capture_eV": 0.88, "emission_peak_if_radiative_eV": 1.48, "emission_width_at_300_K_eV": 0.49}}, "ground_state": {"method": "r²SCAN", "program": "our DFT code", "energy_above_hull_meV_per_atom": 0, "magnetic_order": "none"}, "notes_on_the_results": {"notes": ["Aligned by the mean electrostatic potential, HSE06's valence-band top lies 0.48 eV below r²SCAN's, and its conduction-band bottom 0.24 eV above r²SCAN's, whose gap is 2.27 eV with the supercell's settings. Unless it is said below, a deep level stays put while those edges move, so its depth changes by that edge's shift.", "At the level (0/−1) the hole is localised on a pair of N that were 3.52 Å apart. Its energy is taken from the orbital that it empties, in the distorted cell with that orbital filled, since r²SCAN would spread it out, and moves with the valence-band top from r²SCAN to HSE06. It isn't known whether the defect can turn positive, since no starting structure put a second hole into the first one's distortion.", "At a charge of −1, it has 3 N at 2.18 Å, where Ca had 3 N at 2.38 Å and 3 F at 2.59 Å (of which 3 F are now 3.14 Å away), and lies 0.5 Å off the site. At a charge of 0 the defect has the localised hole. It is shared by two N, which close from 3.52 to 3.39 Å and hold 42% and 25% of its orbital.", "At a charge of 0 the defect can capture an electron from the conduction-band bottom, which frees 2.11 eV. The atoms then move, by 1.2 amu^½ Å in mass-weighted distance, and give 0.62 eV to phonons, so the emission peaks at 1.48 eV. Of that relaxation, 0.33 eV is the correction for the cell's size, mostly for the ions' polarisation beyond it. The motion and its forces are only those within the cell. By the forces that set off that motion, the phonons' mean energy is 53 meV, and so the Huang–Rhys factor is 12. That makes the band 0.43 eV wide at half its height in the cold, and 0.49 eV at 300 K. The two states' parabolas cross 0.88 eV up, which is the classical barrier to capture without light. Any error in HSE06's gap passes into these energies. Stiff modes rule the phonons' mean energy, so the Huang–Rhys factor is a lower bound. In our tests in GaN, this method's emission peaks were 0.15 to 0.9 eV too low.", "By this method a hole also traps itself in the perfect crystal, by 0.51 eV, so no more than the rest of its depth binds it to the defect.", "F₂ and N₂ are taken as no richer than at 1000 K and 1 bar, and all else is at 0 K. With the Fermi level less than 0.72 eV below the conduction-band bottom its energy is below zero, so it would form until it had pushed the Fermi level back.", "Only the nearest neighbours are listed, so longer bonds may be left out. HSE06 often makes so wide a gap too narrow, by a few tenths of an eV or, in the widest, by over 2 eV, so levels may lie further from one edge or both than is given, and one just inside the true gap may be missed. The edges' error also passes into the formation energies of charged states, and of those with a shallow or localised carrier.", "Another form of this crystal is 4 meV per atom lower, so this one may be unstable to a distortion that this supercell can't hold."]}, "run_times": {"this_property": ["Our DFT code, r²SCAN single point (16 atoms, 4×4×4 k-mesh): 9 s on 4 vCPUs (AMD EPYC).", "Our DFT code, HSE06 single point (16 atoms, 4×4×4 k-mesh): 20 s on 16 vCPUs (AMD EPYC).", "Our DFT code, r²SCAN single point with band energies (16 atoms, 4×4×4 k-mesh, bands at 4 k-points): 9 s on 4 vCPUs (AMD EPYC).", "Our DFT code, r²SCAN DFPT Γ-point phonons, permittivity and Born charges with their ground state (16 atoms, 4×4×4 k-mesh, further k-points of its own for the field's response): 19 s on 16 vCPUs (AMD EPYC).", "pydefect, finite-size charge corrections, 11 runs: 2 to 3 s each on 4 vCPUs, summing to 25 s.", "Its runs, timed or not, include those on the perfect crystal, and any on an element, but not those behind its hull of competing phases."]}}